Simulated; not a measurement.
{"formula": "C16H14K2N6O5", "space_group": "C2", "property": "infrared spectrum", "method": {"name": "r²SCAN+rVV10, from the harmonic vibrations at Γ and the Born charges, with the response to a field in r²SCAN", "program": "dft", "known_error": "In our tests of r²SCAN on 200 measured infrared and Raman lines of 41 crystals, half of the frequencies were within 1.6% and nine in ten within 7%, soft ones worst, but no intensity was compared with a measurement."}, "notes": ["By symmetry, the optical modes are 63A + 63B, seen in both Raman and infrared spectra.", "Only a few kinds of bond are examined in naming a mode's motion, so it may also stretch others.", "The lines are at their harmonic, transverse frequencies. Stability away from Γ wasn't calculated. Intensities are areas, averaged over directions and for a mole of the formula as it's written. A relative one has the largest as 100. Brackets give the direction of the field that is absorbed. Only the main shares of the kinetic energy are given.", "Harmonic stretches of bonds to H lie several per cent above the real ones.", "The remaining notes are on the crystal's structure and ground state.", "The gap in r²SCAN+rVV10 is typically 20 to 30% too narrow, by our tests."], "caution": "Some of these results are doubtful; see the notes after them.", "structure": {"cell": {"a": 11.877, "b": 4.532, "c": 17.212, "beta": 106.69}, "sites": [["K", "4c", 0.1185, -0.0122, 0.9302], ["C", "4c", 0.0072, 0.7116, 0.3872], ["C", "4c", 0.0297, 0.8861, 0.3263], ["C", "4c", 0.0978, 0.5344, 0.4312], ["C", "4c", 0.1403, 0.8798, 0.312], ["C", "4c", 0.1925, 0.9543, 0.1283], ["C", "4c", 0.212, 0.1414, 0.2056], ["C", "4c", 0.2085, 0.5306, 0.4161], ["C", "4c", 0.2326, 0.7027, 0.3564], ["O", "2a", 0, 0.3696, 0], ["O", "4c", 0.1082, 0.7758, 0.1118], ["O", "4c", 0.2365, 0.5003, 0.9119], ["N", "4c", 0.021, 0.1909, 0.228], ["N", "4c", 0.0404, 0.0805, 0.7274], ["N", "4c", 0.1301, 0.0757, 0.2508], ["H", "4c", 0.0485, 0.5034, 0.0409], ["H", "4c", 0.0779, 0.7132, 0.6014], ["H", "4c", 0.0848, 0.3916, 0.4784], ["H", "4c", 0.2024, 0.374, 0.1886], ["H", "4c", 0.1835, 0.1964, 0.6567], ["H", "4c", 0.1987, 0.6042, 0.7557], ["H", "4c", 0.2239, 0.8877, 0.547]], "relaxed_in": "r²SCAN+rVV10", "starting_structure": "a measured one from the Crystallography Open Database"}, "values": {"infrared_active_lines": 126, "strongest_line_cm-1": 3444, "its_intensity_km_per_mol": 2344, "total_intensity_km_per_mol": 9820, "highest_polar_longitudinal_frequency_cm-1": 3459, "lines": [{"frequency_cm-1": 39, "symmetry": "A (∥ b)", "relative_intensity": 0, "raman_active": true, "kinetic_energy": "C 37%, K 23%, N 21%"}, {"frequency_cm-1": 41, "symmetry": "B (⊥ b)", "relative_intensity": 0, "raman_active": true, "kinetic_energy": "C 49%, N 33%", "motion": "shifts C₈H₆O₂N₃ groups"}, {"frequency_cm-1": 43, "symmetry": "A (∥ b)", "relative_intensity": 0, "raman_active": true, "kinetic_energy": "C 46%, N 23%, O 16%", "motion": "shifts C₈H₆O₂N₃ groups"}, {"frequency_cm-1": 52, "symmetry": "B (⊥ b)", "relative_intensity": 0, "raman_active": true, "kinetic_energy": "C 58%"}, {"frequency_cm-1": 68, "symmetry": "B (⊥ b)", "relative_intensity": 0, "raman_active": true, "kinetic_energy": "K 37%, O 33%, C 21%"}, {"frequency_cm-1": 70, "symmetry": "A (∥ b)", "relative_intensity": 0, "raman_active": true, "kinetic_energy": "C 42%, N 22%, O 18%"}, {"frequency_cm-1": 79, "symmetry": "A (∥ b)", "relative_intensity": 0, "raman_active": true, "kinetic_energy": "C 68%", "motion": "turns C₈H₆O₂N₃ groups"}, {"frequency_cm-1": 79, "symmetry": "B (⊥ b)", "relative_intensity": 0, "raman_active": true, "kinetic_energy": "C 52%, K 19%, O 16%"}, {"frequency_cm-1": 90, "symmetry": "B (⊥ b)", "relative_intensity": 0, "raman_active": true, "kinetic_energy": "K 28%, C 28%, N 24%"}, {"frequency_cm-1": 95, "symmetry": "A (∥ b)", "relative_intensity": 0, "raman_active": true, "kinetic_energy": "C 40%, K 31%"}, {"frequency_cm-1": 101, "symmetry": "B (⊥ b)", "relative_intensity": 0, "raman_active": true, "kinetic_energy": "C 48%, N 26%"}, {"frequency_cm-1": 104, "symmetry": "A (∥ b)", "relative_intensity": 0, "raman_active": true, "kinetic_energy": "C 47%, N 27%", "motion": "bends C₈H₆O₂N₃ groups"}, {"frequency_cm-1": 115, "symmetry": "A (∥ b)", "relative_intensity": 0, "raman_active": true, "kinetic_energy": "O 32%, C 30%, N 19%"}, {"frequency_cm-1": 118, "symmetry": "B (⊥ b)", "relative_intensity": 1, "raman_active": true, "kinetic_energy": "O 49%, K 21%, C 15%"}, {"frequency_cm-1": 127, "symmetry": "A (∥ b)", "relative_intensity": 0, "raman_active": true, "kinetic_energy": "O 46%, K 35%"}, {"frequency_cm-1": 135, "symmetry": "B (⊥ b)", "relative_intensity": 0, "raman_active": true, "kinetic_energy": "O 66%, K 21%"}, {"frequency_cm-1": 151, "symmetry": "A (∥ b)", "relative_intensity": 2, "raman_active": true, "kinetic_energy": "K 52%, O 36%"}, {"frequency_cm-1": 151, "symmetry": "B (⊥ b)", "relative_intensity": 0, "raman_active": true, "kinetic_energy": "O 72%, K 17%"}, {"frequency_cm-1": 153, "symmetry": "A (∥ b)", "relative_intensity": 0, "raman_active": true, "kinetic_energy": "O 54%, K 35%"}, {"frequency_cm-1": 166, "symmetry": "B (⊥ b)", "relative_intensity": 2, "raman_active": true, "kinetic_energy": "O 41%, K 39%"}, {"frequency_cm-1": 173, "symmetry": "A (∥ b)", "relative_intensity": 3, "raman_active": true, "kinetic_energy": "O 47%, K 44%"}, {"frequency_cm-1": 187, "symmetry": "B (⊥ b)", "relative_intensity": 4, "raman_active": true, "kinetic_energy": "O 42%, K 23%, C 21%"}, {"frequency_cm-1": 202, "symmetry": "B (⊥ b)", "relative_intensity": 3, "raman_active": true, "kinetic_energy": "O 59%, K 35%"}, {"frequency_cm-1": 208, "symmetry": "A (∥ b)", "relative_intensity": 0, "raman_active": true, "kinetic_energy": "C 39%, O 34%", "motion": "bends C₈H₆O₂N₃ groups"}, {"frequency_cm-1": 242, "symmetry": "B (⊥ b)", "relative_intensity": 0, "raman_active": true, "kinetic_energy": "C 43%, O 32%, H 16%", "motion": "bends C₈H₆O₂N₃ groups"}, {"frequency_cm-1": 249, "symmetry": "B (⊥ b)", "relative_intensity": 1, "raman_active": true, "kinetic_energy": "C 61%, N 18%, H 17%", "motion": "bends C₈H₆O₂N₃ groups"}, {"frequency_cm-1": 250, "symmetry": "A (∥ b)", "relative_intensity": 0, "raman_active": true, "kinetic_energy": "C 57%, N 28%", "motion": "bends C₈H₆O₂N₃ groups"}, {"frequency_cm-1": 251, "symmetry": "A (∥ b)", "relative_intensity": 1, "raman_active": true, "kinetic_energy": "C 51%, H 33%", "motion": "bends C₈H₆O₂N₃ groups"}, {"frequency_cm-1": 257, "symmetry": "B (⊥ b)", "relative_intensity": 0, "raman_active": true, "kinetic_energy": "C 47%, N 23%, H 22%", "motion": "bends C₈H₆O₂N₃ groups"}, {"frequency_cm-1": 271, "symmetry": "A (∥ b)", "relative_intensity": 0, "raman_active": true, "kinetic_energy": "O 47%, C 23%"}, {"frequency_cm-1": 370, "symmetry": "B (⊥ b)", "relative_intensity": 0, "raman_active": true, "kinetic_energy": "O 39%, N 37%, C 19%", "motion": "bends C₈H₆O₂N₃ groups"}, {"frequency_cm-1": 374, "symmetry": "A (∥ b)", "relative_intensity": 0, "raman_active": true, "kinetic_energy": "O 39%, N 36%, C 19%", "motion": "bends C₈H₆O₂N₃ groups"}, {"frequency_cm-1": 403, "symmetry": "B (⊥ b)", "relative_intensity": 0, "raman_active": true, "kinetic_energy": "O 41%, C 27%, N 26%", "motion": "bends C₈H₆O₂N₃ groups"}, {"frequency_cm-1": 404, "symmetry": "A (∥ b)", "relative_intensity": 0, "raman_active": true, "kinetic_energy": "O 42%, C 27%, N 25%", "motion": "bends C₈H₆O₂N₃ groups"}, {"frequency_cm-1": 435, "symmetry": "B (⊥ b)", "relative_intensity": 0, "raman_active": true, "kinetic_energy": "C 68%, H 29%", "motion": "bends C₈H₆O₂N₃ groups"}, {"frequency_cm-1": 436, "symmetry": "A (∥ b)", "relative_intensity": 0, "raman_active": true, "kinetic_energy": "C 68%, H 28%", "motion": "bends C₈H₆O₂N₃ groups"}, {"frequency_cm-1": 477, "symmetry": "B (⊥ b)", "relative_intensity": 0, "raman_active": true, "kinetic_energy": "C 43%, N 33%, H 20%", "motion": "bends C₈H₆O₂N₃ groups"}, {"frequency_cm-1": 477, "symmetry": "A (∥ b)", "relative_intensity": 0, "raman_active": true, "kinetic_energy": "C 43%, N 33%, H 20%", "motion": "bends C₈H₆O₂N₃ groups"}, {"frequency_cm-1": 541, "symmetry": "B (⊥ b)", "relative_intensity": 0, "raman_active": true, "kinetic_energy": "C 63%, N 20%", "motion": "bends C₈H₆O₂N₃ groups"}, {"frequency_cm-1": 541, "symmetry": "A (∥ b)", "relative_intensity": 0, "raman_active": true, "kinetic_energy": "C 63%, N 20%", "motion": "bends C₈H₆O₂N₃ groups"}, {"frequency_cm-1": 590, "symmetry": "B (⊥ b)", "relative_intensity": 0, "raman_active": true, "kinetic_energy": "C 58%, H 19%", "motion": "bends C₈H₆O₂N₃ groups"}, {"frequency_cm-1": 590, "symmetry": "A (∥ b)", "relative_intensity": 0, "raman_active": true, "kinetic_energy": "C 58%, H 18%", "motion": "bends C₈H₆O₂N₃ groups"}, {"frequency_cm-1": 596, "symmetry": "B (⊥ b)", "relative_intensity": 0, "raman_active": true, "kinetic_energy": "C 66%, H 17%, N 15%", "motion": "bends C₈H₆O₂N₃ groups"}, {"frequency_cm-1": 597, "symmetry": "A (∥ b)", "relative_intensity": 0, "raman_active": true, "kinetic_energy": "C 67%, H 17%, N 15%", "motion": "bends C₈H₆O₂N₃ groups"}, {"frequency_cm-1": 628, "symmetry": "B (⊥ b)", "relative_intensity": 2, "raman_active": true, "kinetic_energy": "C 65%", "motion": "bends C₈H₆O₂N₃ groups"}, {"frequency_cm-1": 628, "symmetry": "A (∥ b)", "relative_intensity": 0, "raman_active": true, "kinetic_energy": "C 66%", "motion": "bends C₈H₆O₂N₃ groups"}, {"frequency_cm-1": 644, "symmetry": "B (⊥ b)", "relative_intensity": 4, "raman_active": true, "kinetic_energy": "H 97%", "motion": "turns H₂O groups"}, {"frequency_cm-1": 672, "symmetry": "A (∥ b)", "relative_intensity": 2, "raman_active": true, "kinetic_energy": "N 45%, C 27%, O 19%", "motion": "bends C₈H₆O₂N₃ groups"}, {"frequency_cm-1": 672, "symmetry": "B (⊥ b)", "relative_intensity": 1, "raman_active": true, "kinetic_energy": "N 48%, C 26%, O 18%", "motion": "bends C₈H₆O₂N₃ groups"}, {"frequency_cm-1": 699, "symmetry": "A (∥ b)", "relative_intensity": 0, "raman_active": true, "kinetic_energy": "N 41%, C 28%, H 17%", "motion": "bends C₈H₆O₂N₃ groups"}, {"frequency_cm-1": 702, "symmetry": "B (⊥ b)", "relative_intensity": 0, "raman_active": true, "kinetic_energy": "N 40%, C 32%, O 18%", "motion": "bends C₈H₆O₂N₃ groups"}, {"frequency_cm-1": 744, "symmetry": "A (∥ b)", "relative_intensity": 0, "raman_active": true, "kinetic_energy": "H 84%", "motion": "turns H₂O groups"}, {"frequency_cm-1": 759, "symmetry": "A (∥ b)", "relative_intensity": 8, "raman_active": true, "kinetic_energy": "H 69%, C 29%", "motion": "bends C₈H₆O₂N₃ groups"}, {"frequency_cm-1": 768, "symmetry": "B (⊥ b)", "relative_intensity": 7, "raman_active": true, "kinetic_energy": "H 67%, C 31%", "motion": "bends C₈H₆O₂N₃ groups"}, {"frequency_cm-1": 785, "symmetry": "B (⊥ b)", "relative_intensity": 9, "raman_active": true, "kinetic_energy": "H 73%, C 20%", "motion": "turns H₂O groups"}, {"frequency_cm-1": 787, "symmetry": "A (∥ b)", "relative_intensity": 0, "raman_active": true, "kinetic_energy": "C 76%", "motion": "bends C₈H₆O₂N₃ groups"}, {"frequency_cm-1": 789, "symmetry": "B (⊥ b)", "relative_intensity": 1, "raman_active": true, "kinetic_energy": "C 58%, H 33%", "motion": "bends C₈H₆O₂N₃ groups"}, {"frequency_cm-1": 797, "symmetry": "B (⊥ b)", "relative_intensity": 2, "raman_active": true, "kinetic_energy": "C 67%, N 20%", "motion": "stretches C–C symmetrically"}, {"frequency_cm-1": 798, "symmetry": "A (∥ b)", "relative_intensity": 0, "raman_active": true, "kinetic_energy": "C 67%, N 19%", "motion": "stretches C–C symmetrically"}, {"frequency_cm-1": 816, "symmetry": "A (∥ b)", "relative_intensity": 0, "raman_active": true, "kinetic_energy": "C 63%, N 23%", "motion": "bends C₈H₆O₂N₃ groups"}, {"frequency_cm-1": 817, "symmetry": "B (⊥ b)", "relative_intensity": 2, "raman_active": true, "kinetic_energy": "C 62%, N 22%", "motion": "bends C₈H₆O₂N₃ groups"}, {"frequency_cm-1": 875, "symmetry": "B (⊥ b)", "relative_intensity": 0, "raman_active": true, "kinetic_energy": "H 69%, C 30%", "motion": "bends C₈H₆O₂N₃ groups"}, {"frequency_cm-1": 875, "symmetry": "A (∥ b)", "relative_intensity": 0, "raman_active": true, "kinetic_energy": "H 69%, C 30%", "motion": "bends C₈H₆O₂N₃ groups"}, {"frequency_cm-1": 912, "symmetry": "B (⊥ b)", "relative_intensity": 4, "raman_active": true, "kinetic_energy": "C 46%, O 44%", "motion": "stretches C–C"}, {"frequency_cm-1": 913, "symmetry": "A (∥ b)", "relative_intensity": 0, "raman_active": true, "kinetic_energy": "O 45%, C 45%", "motion": "stretches C–C"}, {"frequency_cm-1": 930, "symmetry": "B (⊥ b)", "relative_intensity": 0, "raman_active": true, "kinetic_energy": "C 50%, N 35%", "motion": "bends C₈H₆O₂N₃ groups"}, {"frequency_cm-1": 930, "symmetry": "A (∥ b)", "relative_intensity": 0, "raman_active": true, "kinetic_energy": "C 50%, N 36%", "motion": "bends C₈H₆O₂N₃ groups"}, {"frequency_cm-1": 954, "symmetry": "A (∥ b)", "relative_intensity": 0, "raman_active": true, "kinetic_energy": "H 72%, C 27%", "motion": "bends C₈H₆O₂N₃ groups"}, {"frequency_cm-1": 960, "symmetry": "B (⊥ b)", "relative_intensity": 0, "raman_active": true, "kinetic_energy": "H 73%, C 26%", "motion": "bends C₈H₆O₂N₃ groups"}, {"frequency_cm-1": 978, "symmetry": "A (∥ b)", "relative_intensity": 0, "raman_active": true, "kinetic_energy": "C 51%, N 25%, H 22%", "motion": "bends C₈H₆O₂N₃ groups"}, {"frequency_cm-1": 978, "symmetry": "B (⊥ b)", "relative_intensity": 1, "raman_active": true, "kinetic_energy": "C 50%, N 25%, H 22%", "motion": "bends C₈H₆O₂N₃ groups"}, {"frequency_cm-1": 998, "symmetry": "B (⊥ b)", "relative_intensity": 0, "raman_active": true, "kinetic_energy": "H 77%, C 23%", "motion": "bends C₈H₆O₂N₃ groups"}, {"frequency_cm-1": 1004, "symmetry": "A (∥ b)", "relative_intensity": 0, "raman_active": true, "kinetic_energy": "H 78%, C 22%", "motion": "bends C₈H₆O₂N₃ groups"}, {"frequency_cm-1": 1023, "symmetry": "B (⊥ b)", "relative_intensity": 1, "raman_active": true, "kinetic_energy": "C 55%, H 44%", "motion": "stretches C–C"}, {"frequency_cm-1": 1025, "symmetry": "A (∥ b)", "relative_intensity": 0, "raman_active": true, "kinetic_energy": "C 55%, H 45%", "motion": "stretches C–C"}, {"frequency_cm-1": 1110, "symmetry": "B (⊥ b)", "relative_intensity": 7, "raman_active": true, "kinetic_energy": "N 55%, H 27%, C 18%"}, {"frequency_cm-1": 1112, "symmetry": "A (∥ b)", "relative_intensity": 0, "raman_active": true, "kinetic_energy": "N 59%, H 23%, C 17%"}, {"frequency_cm-1": 1132, "symmetry": "B (⊥ b)", "relative_intensity": 0, "raman_active": true, "kinetic_energy": "C 42%, H 40%, N 17%", "motion": "bends C₈H₆O₂N₃ groups"}, {"frequency_cm-1": 1135, "symmetry": "A (∥ b)", "relative_intensity": 0, "raman_active": true, "kinetic_energy": "C 53%, H 27%, N 20%"}, {"frequency_cm-1": 1146, "symmetry": "B (⊥ b)", "relative_intensity": 2, "raman_active": true, "kinetic_energy": "H 57%, C 29%", "motion": "bends C₈H₆O₂N₃ groups"}, {"frequency_cm-1": 1158, "symmetry": "A (∥ b)", "relative_intensity": 0, "raman_active": true, "kinetic_energy": "H 69%, C 24%", "motion": "bends C₈H₆O₂N₃ groups"}, {"frequency_cm-1": 1190, "symmetry": "A (∥ b)", "relative_intensity": 0, "raman_active": true, "kinetic_energy": "H 66%, C 22%", "motion": "bends C₈H₆O₂N₃ groups"}, {"frequency_cm-1": 1191, "symmetry": "B (⊥ b)", "relative_intensity": 2, "raman_active": true, "kinetic_energy": "H 65%, C 23%", "motion": "bends C₈H₆O₂N₃ groups"}, {"frequency_cm-1": 1257, "symmetry": "B (⊥ b)", "relative_intensity": 7, "raman_active": true, "kinetic_energy": "N 54%, H 26%, C 20%"}, {"frequency_cm-1": 1258, "symmetry": "A (∥ b)", "relative_intensity": 2, "raman_active": true, "kinetic_energy": "N 54%, H 28%, C 18%"}, {"frequency_cm-1": 1284, "symmetry": "B (⊥ b)", "relative_intensity": 1, "raman_active": true, "kinetic_energy": "C 45%, N 34%, H 21%"}, {"frequency_cm-1": 1285, "symmetry": "A (∥ b)", "relative_intensity": 0, "raman_active": true, "kinetic_energy": "C 45%, N 34%, H 21%"}, {"frequency_cm-1": 1315, "symmetry": "B (⊥ b)", "relative_intensity": 2, "raman_active": true, "kinetic_energy": "H 54%, C 26%, N 19%", "motion": "bends C₈H₆O₂N₃ groups"}, {"frequency_cm-1": 1316, "symmetry": "A (∥ b)", "relative_intensity": 0, "raman_active": true, "kinetic_energy": "H 54%, C 25%, N 21%", "motion": "bends C₈H₆O₂N₃ groups"}, {"frequency_cm-1": 1318, "symmetry": "B (⊥ b)", "relative_intensity": 2, "raman_active": true, "kinetic_energy": "H 75%, C 21%", "motion": "bends C₈H₆O₂N₃ groups"}, {"frequency_cm-1": 1318, "symmetry": "A (∥ b)", "relative_intensity": 0, "raman_active": true, "kinetic_energy": "H 75%, C 21%", "motion": "bends C₈H₆O₂N₃ groups"}, {"frequency_cm-1": 1334, "symmetry": "B (⊥ b)", "relative_intensity": 0, "raman_active": true, "kinetic_energy": "H 47%, N 34%, C 19%", "motion": "bends C₈H₆O₂N₃ groups"}, {"frequency_cm-1": 1334, "symmetry": "A (∥ b)", "relative_intensity": 0, "raman_active": true, "kinetic_energy": "H 47%, N 32%, C 21%", "motion": "bends C₈H₆O₂N₃ groups"}, {"frequency_cm-1": 1389, "symmetry": "B (⊥ b)", "relative_intensity": 39, "raman_active": true, "kinetic_energy": "C 48%, O 38%", "motion": "stretches C–O symmetrically"}, {"frequency_cm-1": 1402, "symmetry": "A (∥ b)", "relative_intensity": 12, "raman_active": true, "kinetic_energy": "C 48%, O 36%", "motion": "stretches C–O symmetrically"}, {"frequency_cm-1": 1422, "symmetry": "B (⊥ b)", "relative_intensity": 0, "raman_active": true, "kinetic_energy": "C 74%, H 20%", "motion": "stretches C–C antisymmetrically"}, {"frequency_cm-1": 1423, "symmetry": "A (∥ b)", "relative_intensity": 0, "raman_active": true, "kinetic_energy": "C 68%, H 24%", "motion": "stretches C–C antisymmetrically"}, {"frequency_cm-1": 1429, "symmetry": "A (∥ b)", "relative_intensity": 0, "raman_active": true, "kinetic_energy": "C 42%, H 41%, N 17%"}, {"frequency_cm-1": 1429, "symmetry": "B (⊥ b)", "relative_intensity": 0, "raman_active": true, "kinetic_energy": "H 43%, C 37%, N 19%"}, {"frequency_cm-1": 1440, "symmetry": "B (⊥ b)", "relative_intensity": 0, "raman_active": true, "kinetic_energy": "H 49%, N 25%, C 22%"}, {"frequency_cm-1": 1440, "symmetry": "A (∥ b)", "relative_intensity": 0, "raman_active": true, "kinetic_energy": "H 47%, N 25%, C 24%"}, {"frequency_cm-1": 1481, "symmetry": "A (∥ b)", "relative_intensity": 0, "raman_active": true, "kinetic_energy": "C 59%, H 29%"}, {"frequency_cm-1": 1481, "symmetry": "B (⊥ b)", "relative_intensity": 1, "raman_active": true, "kinetic_energy": "C 59%, H 31%"}, {"frequency_cm-1": 1519, "symmetry": "B (⊥ b)", "relative_intensity": 0, "raman_active": true, "kinetic_energy": "C 68%, H 23%"}, {"frequency_cm-1": 1523, "symmetry": "A (∥ b)", "relative_intensity": 0, "raman_active": true, "kinetic_energy": "C 67%, H 25%"}, {"frequency_cm-1": 1616, "symmetry": "A (∥ b)", "relative_intensity": 0, "raman_active": true, "kinetic_energy": "C 91%", "motion": "stretches C–C"}, {"frequency_cm-1": 1617, "symmetry": "B (⊥ b)", "relative_intensity": 1, "raman_active": true, "kinetic_energy": "C 91%", "motion": "stretches C–C"}, {"frequency_cm-1": 1623, "symmetry": "B (⊥ b)", "relative_intensity": 74, "raman_active": true, "kinetic_energy": "C 71%, O 27%", "motion": "stretches C–O antisymmetrically"}, {"frequency_cm-1": 1636, "symmetry": "A (∥ b)", "relative_intensity": 24, "raman_active": true, "kinetic_energy": "C 68%, O 26%", "motion": "stretches C–O antisymmetrically"}, {"frequency_cm-1": 1642, "symmetry": "B (⊥ b)", "relative_intensity": 0, "raman_active": true, "kinetic_energy": "C 90%", "motion": "stretches C–C"}, {"frequency_cm-1": 1643, "symmetry": "A (∥ b)", "relative_intensity": 2, "raman_active": true, "kinetic_energy": "C 89%", "motion": "stretches C–C"}, {"frequency_cm-1": 1703, "symmetry": "A (∥ b)", "relative_intensity": 3, "raman_active": true, "kinetic_energy": "H 88%", "motion": "bends H₂O groups"}, {"frequency_cm-1": 3061, "symmetry": "A (∥ b)", "relative_intensity": 1, "raman_active": true, "kinetic_energy": "H 95%", "motion": "stretches C–H symmetrically"}, {"frequency_cm-1": 3061, "symmetry": "B (⊥ b)", "relative_intensity": 0, "raman_active": true, "kinetic_energy": "H 95%", "motion": "stretches C–H symmetrically"}, {"frequency_cm-1": 3121, "symmetry": "B (⊥ b)", "relative_intensity": 0, "raman_active": true, "kinetic_energy": "H 90%", "motion": "stretches C–H antisymmetrically"}, {"frequency_cm-1": 3121, "symmetry": "A (∥ b)", "relative_intensity": 1, "raman_active": true, "kinetic_energy": "H 90%", "motion": "stretches C–H antisymmetrically"}, {"frequency_cm-1": 3154, "symmetry": "B (⊥ b)", "relative_intensity": 3, "raman_active": true, "kinetic_energy": "H 92%", "motion": "stretches C–H"}, {"frequency_cm-1": 3154, "symmetry": "A (∥ b)", "relative_intensity": 0, "raman_active": true, "kinetic_energy": "H 92%", "motion": "stretches C–H"}, {"frequency_cm-1": 3159, "symmetry": "B (⊥ b)", "relative_intensity": 2, "raman_active": true, "kinetic_energy": "H 92%", "motion": "stretches C–H"}, {"frequency_cm-1": 3160, "symmetry": "A (∥ b)", "relative_intensity": 0, "raman_active": true, "kinetic_energy": "H 92%", "motion": "stretches C–H"}, {"frequency_cm-1": 3170, "symmetry": "B (⊥ b)", "relative_intensity": 0, "raman_active": true, "kinetic_energy": "H 92%", "motion": "stretches C–H"}, {"frequency_cm-1": 3171, "symmetry": "A (∥ b)", "relative_intensity": 0, "raman_active": true, "kinetic_energy": "H 92%", "motion": "stretches C–H"}, {"frequency_cm-1": 3176, "symmetry": "A (∥ b)", "relative_intensity": 0, "raman_active": true, "kinetic_energy": "H 91%", "motion": "stretches C–H"}, {"frequency_cm-1": 3177, "symmetry": "B (⊥ b)", "relative_intensity": 1, "raman_active": true, "kinetic_energy": "H 91%", "motion": "stretches C–H"}, {"frequency_cm-1": 3423, "symmetry": "A (∥ b)", "relative_intensity": 44, "raman_active": true, "kinetic_energy": "H 96%", "motion": "stretches O–H symmetrically"}, {"frequency_cm-1": 3444, "symmetry": "B (⊥ b)", "relative_intensity": 100, "raman_active": true, "kinetic_energy": "H 92%", "motion": "stretches O–H antisymmetrically"}]}, "ground_state": {"method": "r²SCAN+rVV10", "program": "dft", "energy_above_hull_meV_per_atom": 212, "magnetic_order": "none"}, "notes_on_the_results": {"notes": ["The Born charges, as means over directions and each element's atoms, are 1.26 for K, 0.22 for C, −1.39 for O, −0.27 for N and 0.18 for H. A line's dipole needn't follow from the mean Born charges, since their principal values run from −0.33 to 2.79 for C, from −2.49 to −0.74 for O, from −1.00 to 1.00 for N and from −0.12 to 1.30 for H.", "The lowest vibration at Γ, at 39 cm⁻¹, is too near zero to tell whether the crystal would distort.", "The remaining notes are on the crystal's structure and ground state.", "Its volume ends 7% smaller than in the measured structure from which it began. The calculation leaves out thermal and zero-point expansion."]}, "run_times": {"this_property": ["r²SCAN+rVV10 finite-difference Γ-point phonons with their ground state (43 atoms, 25 k-points): 17 min on 16 vCPUs (Intel Xeon).", "r²SCAN DFPT permittivity and Born charges with their ground state (43 atoms, 25 k-points, further k-points of its own for the field's response): 15 s on 16 vCPUs (AMD EPYC).", "Together these used 4.5 vCPU-hours."]}}